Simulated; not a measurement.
{"formula": "Fe5Ge2", "space_group": "C2/m", "property": "Bader charges", "method": {"name": "r²SCAN, with Bader's analysis of the density", "program": "our DFT code", "known_error": "In our tests on over 100 crystals, our DFT code's and VASP's mean charges of an element differed by 0.01 e in the median, and by about 0.3 e at most, in perchlorates, where our DFT code's match a calculation with all the electrons."}, "notes": ["Sites are numbered by element in the order of the structure's list, and are given only where an element's atoms differ by 0.05 e or more.", "A Bader charge is not an oxidation state: in a salt it's usually smaller, and in an alloy it also counts how the atoms share the space.", "Our own script averages the atoms' charges, and gives any maximum of the density on a bond between two like atoms of a non-metal or metalloid to those atoms.", "Electrons between the atoms, as in an electride, count as an atom's unless the density has a maximum there.", "The remaining notes are on the crystal's structure and ground state.", "r²SCAN puts the magnetic metals Cr, Fe and Co too low in energy beside many of their compounds, so one that has been made can seem unstable, most of all where that element is among its competing phases.", "r²SCAN can give a metal moments that are too large, or that the real one lacks, and can choose the wrong order."], "values": {"mean_charges_e": {"Fe": 0.15, "Ge": -0.37}, "charges_of_unlike_sites_e": {"Fe1": 0.11, "Fe2": 0.17, "Fe3": 0.14}, "mean_basin_volumes_Å3": {"Fe": 11.5, "Ge": 15.0}}, "structure": {"cell": {"a": 8.441, "b": 3.205, "c": 6.479, "beta": 93.85}, "sites": [["Fe", "2a", 0, 0, 0], ["Fe", "4i", 0.1408, 0, 0.428], ["Fe", "4i", 0.2955, 0, 0.86], ["Ge", "4i", 0.4175, 0, 0.2769]], "relaxed_in": "r²SCAN", "starting_structure": "a calculated one from the Alexandria database"}, "ground_state": {"method": "r²SCAN", "program": "our DFT code", "energy_above_hull_meV_per_atom": 59, "magnetic_order": "ferromagnetic"}, "run_times": {"this_property": ["Our DFT code, r²SCAN single point with Bader charges (7 atoms, 1,024 k-points, spin-polarised): 46 s on 16 vCPUs (AMD EPYC)."]}}